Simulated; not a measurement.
{"formula": "CrV3Se6", "space_group": "P-1", "property": "surface energy and work function", "of": {"face": "(3 0 -2)", "termination": "CrV3Se6, with CrV3Se6 at 1.85 Å beneath it as cut"}, "method": {"name": "r²SCAN on a slab", "program": "dft", "known_error": "In our r²SCAN tests on four faces of Fe and Ni, work functions were 0.25 to 1.0 eV too low, and Fe's mean surface energy matched measurement; other magnets' are untested."}, "notes": ["The slab was started in the crystal's magnetic order, and no other was tried at the face.", "The surface stress is rough: in our test on one face of a metal, it went from 0.8 to 1.9 N/m with the mesh and the thickness.", "The moments are sizes, for each element's outermost atoms, however deep those lie. Each is within a sphere whose radius is about 0.4 of its atom's shortest bond, so a change in that bond at the face changes the value by that alone.", "The cut breaks 10.9 V–Se (2.52 to 2.62 Å) and 3.6 Cr–Se (2.57 Å) bonds per nm², for the two new faces together.", "The slab is bare and stoichiometric. A learned potential (PET-OMat) chose its cut and starting positions, from which r²SCAN relaxed it, with its middle held. A reconstruction may have been missed, and no other thickness was tried.", "The remaining notes are on the crystal's structure and ground state.", "Without a U, r²SCAN can turn an insulating sulfide or selenide with moments into a metal, as r²SCAN did GaV₄S₈ in our tests, though most such metals had no gap in HSE06 either.", "r²SCAN can give a metal moments that are too large, or that the real one lacks, and can choose the wrong order."], "structure": {"cell": {"a": 6.299, "b": 6.202, "c": 6.96, "alpha": 89.56, "beta": 117.48, "gamma": 118.35}, "sites": [["Cr", "1a", 0, 0, 0], ["V", "1g", 0, 0.5, 0.5], ["V", "2i", 0.3534, 0.1993, 0.5287], ["Se", "2i", 0.1517, 0.9082, 0.7419], ["Se", "2i", 0.1756, 0.7656, 0.2663], ["Se", "2i", 0.5056, 0.5973, 0.7576]], "relaxed_in": "r²SCAN", "starting_structure": "a calculated one from the Alexandria database", "slab": {"atoms": 60, "thickness_A": 11.1, "surface_cell": {"a": 6.2, "b": 17.84, "gamma": 88.8}}}, "values": {"surface_energy_J_per_m2": 0.67, "work_function_eV": 5.26, "tensile_surface_stress_averaged_over_directions_N_per_m": -0.1, "outer_atoms_move_out_from_slab_middle_A": {"V": {"least": -0.66, "greatest": -0.53}, "Se": {"least": 0.05, "greatest": 0.32}, "Cr": -0.33}, "moment_within_spheres_of_topmost_atoms_μB": {"V": {"least": 1.1, "greatest": 1.66}, "Cr": 3.39}, "their_moment_within_spheres_in_the_crystal_μB": {"V": 1.83, "Cr": 3.09}}, "ground_state": {"method": "r²SCAN", "program": "dft", "energy_above_hull_meV_per_atom": 53, "magnetic_order": "ferromagnetic"}, "run_times": {"this_property": ["The learned potential PET-OMat, first guess at the structure, which DFT may not use (10 atoms): 15 s on 4 vCPUs (Intel Xeon).", "The learned potential PET-OMat, screening and relaxations of candidate slabs, 3 runs (at most 96 atoms): from 56 s (1 face) to 7.5 min (19 faces) on 16 vCPUs (AMD EPYC), summing to 9.5 min.", "r²SCAN relaxation in a fixed cell, 3 runs (spin-polarised, cell with vacuum): from 7.7 min to 11 min (both of those: 60 atoms, 18 k-points, 6 steps) on 16 vCPUs, summing to 27 min.", "r²SCAN single point, 6 runs (spin-polarised): from 2.0 min (10 atoms, 900 k-points) to 14 min (60 atoms, 36 k-points, cell with vacuum) on 16 vCPUs (Intel Xeon), summing to 41 min.", "Together these used 21 vCPU-hours.", "These runs were for 3 cuts of its faces together."]}}